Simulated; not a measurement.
{"formula": "VIrPtZn", "space_group": "P4mm", "property": "magnetic ordering temperature, exchange couplings and magnons", "method": {"name": "r²SCAN linear response, with a classical Monte Carlo", "program": "The DFT code and UppASD 6.0.2"}, "notes": ["The spins are turned slightly, with all the electrons free to relax, and the energy is mapped on E = −Σ J e·e over pairs of unit vectors, so a positive J favours parallel spins.", "The model leaves out anisotropy, which can hold a collinear order against a small gain.", "The Curie–Weiss temperature is much rougher than an ordering temperature, and can have the wrong sign where couplings compete.", "A coupling's neighbours are the number of such pairs that an atom of its first site has, on average.", "The values leave out spin–orbit coupling.", "The remaining notes are on the crystal's structure and ground state.", "r²SCAN can give a metal moments that are too large, or that the real one lacks, and can choose the wrong order."], "caution": "Some of these results are doubtful; see the notes after them.", "structure": {"cell": {"a": 2.808, "c": 7.106}, "sites": [["V", "1a", 0, 0, 0], ["Ir", "1b", 0.5, 0.5, 0.2287], ["Pt", "1b", 0.5, 0.5, 0.7385], ["Zn", "1a", 0, 0, 0.4825]], "relaxed_in": "r²SCAN", "starting_structure": "a calculated one from the Alexandria database"}, "values": {"neel_temperature_K": null, "mean_field_temperature_K": null, "curie_weiss_temperature_K": 288, "model_keeps_the_order": false, "magnon_bandwidth_meV": null, "mean_spins_with_what_they_induce_μB": {"V": 1.02}, "chief_couplings": [{"pair": "V–V", "distance_Å": 2.81, "neighbours": 4, "spins": "parallel", "J_meV": 30.4}, {"pair": "V–V", "distance_Å": 3.97, "neighbours": 4, "spins": "parallel", "J_meV": 0.9}, {"pair": "V–V", "distance_Å": 5.62, "neighbours": 4, "spins": "parallel", "J_meV": -12.3}, {"pair": "V–V", "distance_Å": 6.28, "neighbours": 8, "spins": "parallel", "J_meV": 0.8}, {"pair": "V–V", "distance_Å": 7.11, "neighbours": 2, "spins": "opposed", "J_meV": -3.0}, {"pair": "V–V", "distance_Å": 11.23, "neighbours": 4, "spins": "parallel", "J_meV": 2.1}]}, "ground_state": {"method": "r²SCAN", "program": "dft", "energy_above_hull_meV_per_atom": 47, "magnetic_order": "antiferromagnetic"}, "notes_on_the_results": {"notes": ["In this calculation it is a metal.", "All of one atom's couplings add up to: V +93.3 meV. In such a sum each counts as positive where it favours this order. The model fades them out between 12 and 24 Å, and each sum is of the faded ones, though the chief couplings are given whole. In the model, parallel spins lie 9.4 meV per spin above this order, with the structure held.", "Cooled in UppASD, the model ends in a spiral or canted state, 0.85 meV per spin below this order. That gain is 1.8% of the cooled state's energy. In that state the V–V pairs at 2.81 Å that are parallel in this order have a mean cosine of +0.84, and the V–V pairs at 5.62 Å that are parallel in this order have a mean cosine of +0.42.", "In a classical Monte Carlo (UppASD) the cooled state orders at 105 K, against 367 K in mean field. Since that state isn't the collinear order that was calculated, neither of its temperatures is given as a value. Couplings from small turns may not hold so far from the calculated order, so they suggest only that turning some spins would lower it. Moments this small change their size as they turn, which the model leaves out, so the temperatures may be wrong by a factor of two or more.", "The response is on a k-mesh of 784 points, with a smearing of 0.1 eV.", "A metal's distant couplings converge slowly. In our test on 142 metals of up to 16 atoms, by the force theorem, a k-mesh 1.5 times as fine, with the couplings faded out by 36 Å, changed the mean-field temperature by a median 1%. It changed those stiffnesses and magnon speeds that we would give as values by a median 3%, and one in ten by over 14%, and it reversed the order's stability against small turns in 9 of the metals."]}, "run_times": {"this_property": ["r²SCAN single point (8 atoms, 128 k-points, spin-polarised, light settings): 13 s on 4 vCPUs (AMD EPYC).", "r²SCAN single point with exchange couplings (8 atoms, 784 k-points, spin-polarised): 19 min on 8 vCPUs (Intel Xeon).", "UppASD, classical Heisenberg Monte Carlo temperature scan with the model's ground state (2 spins and 1,038 couplings per cell, supercells of some thousands of spins): 16 min on 2 vCPUs (AMD EPYC).", "Together these used 3.1 vCPU-hours."]}}